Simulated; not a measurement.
{"formula": "RbPaTe2Cl", "space_group": "P2_1/m", "property": "band gap", "method": {"name": "HSE06, without phonons or spin–orbit coupling", "program": "dft", "known_error": "We have no test on such magnets, and in our tests on four magnetic dioxides of actinides HSE06 missed the measured gap by 0.3 eV on average."}, "notes": ["Whether the gap is direct is judged in the zone of the magnetic cell, which is twice as large as the crystal's primitive cell and folds its bands.", "Spin–orbit coupling, which is left out, splits a partly filled f shell, and may change this gap markedly.", "The remaining notes are on the crystal's structure and ground state.", "Few compounds of Pa have been made, so a missing competing phase is likelier than usual.", "A partly filled 5f shell has several states in r²SCAN, and a calculation can end in one that is up to 0.1 eV per atom above the lowest, with another gap and another ranking of the magnetic orders.", "r²SCAN puts the filled 5f levels of protactinium too high and the empty ones too low, so the real gap may be much wider than r²SCAN's.", "r²SCAN+rVV10 can choose the wrong magnetic order, or give one to a crystal that really has none."], "caution": "The crystal's structure or ground state is in some doubt; see the notes after the results.", "structure": {"cell": {"a": 9.254, "b": 4.501, "c": 9.688, "beta": 106.24}, "sites": [["Rb", "2e", 0.2087, 0.25, 0.304], ["Pa", "2e", 0.3371, 0.25, 0.8132], ["Te", "2e", 0.6248, 0.25, 0.3832], ["Te", "2e", 0.6876, 0.25, 0.9672], ["Cl", "2e", 0.0431, 0.25, 0.7052]], "relaxed_in": "r²SCAN+rVV10", "starting_structure": "a calculated one from the Alexandria database"}, "values": {"band_gap_eV": 2.25, "gap_type": "indirect", "least_direct_gap_eV": 2.33, "band_gap_with_spin_orbit_eV": null}, "ground_state": {"method": "r²SCAN+rVV10", "program": "dft", "energy_above_hull_meV_per_atom": 23, "band_gap_eV": 0.77, "band_gap_with_spin_orbit_eV": 0.6, "magnetic_order": "antiferromagnetic"}, "notes_on_the_results": {"notes": ["HSE06 with spin–orbit coupling isn't set up here for magnets. The change that the coupling makes in r²SCAN+rVV10 would leave a gap of 2.07 eV, but what it does to this partly filled shell there needn't hold in HSE06.", "The remaining notes are on the crystal's structure and ground state.", "The crystal's relaxation moved far from the starting structure.", "The ground state's moments on protactinium are the spins alone, without the orbital moments that spin–orbit coupling brings. The real moments on protactinium, and their order, may be quite different, or they may vanish."]}, "run_times": {"this_property": ["HSE06 single point with band energies, 2 runs (20 atoms, 12 k-points, bands at 6 k-points, spin-polarised): 18 to 31 min each on 32 vCPUs (Intel Xeon).", "PBEsol+U single point, 2 runs (20 atoms, 4 k-points, spin-polarised): 25 s to 7.3 min each on 4 vCPUs (Intel Xeon).", "PBEsol+U search for the lowest filling of the orbitals (20 atoms, 4 k-points, spin-polarised, light settings): 5.5 min on 4 vCPUs (Intel Xeon).", "Together these used 27 vCPU-hours."]}}